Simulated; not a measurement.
{"series": "Selective deposition: each precursor, with no inhibitor, on two surfaces. The first is bare Ru(0001), and the second is amorphous Si₃N₄ with 4.3 NH₂ and 4.3 NH per nm²", "what_changes": "the precursor", "about": "These values are gathered from the members' own records, and the series may have further members that aren't given here. A pair of members is compared in the methods that have both. The methods disagree on it if two put it in opposite orders, each by more than any stated margin, and it's otherwise too close to tell if one is within that margin. Signs are counted likewise. A percentage is null where the mean size is within the margin. Agreement between methods doesn't show that they're right.", "quantities": [{"quantity": "log₁₀ of the precursor's uptake on the first surface over that on the second, at 250 °C", "methods_and_checks": ["Plane-wave PAW DFT, on periodic slabs. Learned potentials quenched any glass and proposed the poses and paths, and r²SCAN+rVV10 refined the lowest, so it gives the structures, bond lengths and charges. The other functionals' energies are single points on those structures, with hybrids only where the slab has a gap. A lower pose or path may exist, and only a few sorts of first reaction were searched. Rates are by transition-state theory, with the precursor at 10 Pa, and some vibrations only estimated. They can't exceed the collisions, so methods that reach that limit agree whatever their barriers. The precursor's uptake is how often an empty site gains it for at least a second. Where the bound molecule stays that long, every collision is assumed to count, less any that a calculated saddle before that state turns back. Otherwise it's the collisions times the chance of its likeliest reaction that leaves its central atom there. It has a range where a product can fall back or carry that atom off, or where the whole molecule, if it ignored its neighbours, would fill most sites but leaves within a second, as the further step that uses that state up takes a second or no time. Where r²SCAN+rVV10 has a by-product leave within that second, its calculated exit is the further step, and gives no range. A method that gives a member such a range has no value for it, so the tallies leave it out, and can overstate the agreement. An H that splits off on a metal is assumed not to return. rev-vdW-DF2 and optB88-vdW are close kin, so their agreement shows little. A star marks what is bound to the surface, and ·H a molecule or ligand that has taken up a hydrogen. This method's transition states missed our check against measurements: r²SCAN+rVV10 put 18 of 19, mostly of small molecules on silicon and metals, lower against the gas than experiments do, and was off by 0.38 eV on average (76% of their mean size, or 3.7 decades in a rate at 250 °C), and rev-vdW-DF2 by 0.30 eV (59%). A second check judged r²SCAN+rVV10's mean errors by pass marks that we fixed beforehand. Its measurements are mostly of small molecules, and its desorptions mostly of weakly bound ones, near 200 K. The 55 free-energy barriers to desorption from metals were 22% off, mostly too high, which passes, but is no better than guessing one value for all (rev-vdW-DF2 was 30% off, mostly too low, and misses). Without Au and Ag r²SCAN+rVV10's error is 32%, which would miss. The 31 on bare oxides and graphite were 18% off, which passes (rev-vdW-DF2 was 29% off, and misses). The 20 prefactors of desorption were 1.5 decades off, mostly too high, which only just passes, but is no better than guessing one value for all. The 16 free-energy barriers to a first reaction on metals were 26% off, mostly too low, which misses (rev-vdW-DF2 was 26% off, mostly too low, and misses). The 14 free-energy barriers to a layer's decomposition on metals were 51% off, mostly too high, which misses, and is no better than guessing one value for all (rev-vdW-DF2 was 50% off, and misses). The worst was four times too high, in a perfect layer that left its fragments no free site, and 3 more layers gave no value. The 10 chances that a precursor reacts at a collision were 4.2 decades off, too high in 8, which misses, and is no better than guessing one value for all (rev-vdW-DF2 was 4.0 decades off, too high in 8, and misses). About half of those references are our estimates from the dose that saturates a face, whereas the calculation is for its best site. The 12 chances that H₂ or CH₄ reacts at a collision with a metal were 1.6 decades off, too high in 12, which passes (rev-vdW-DF2 was 1.0 decades off, too high in 10, and passes). The 43 full layers' densities were 27% off, which misses. On metals the outcome was right for 42 of 43 molecules that react on heating, and 18 of 27 that leave whole, which misses. Another 5 of its slowest cases hadn't ended. No rate was checked for a precursor of Mo, Ru or Hf, on a native oxide, or for any precursor on a layer. Such calculations failed our test of whether they predict a measured selectivity. A kinetic rule, which we fixed beforehand, turned their energies into a call of growth on one surface, on the other, or with no selectivity. It was right for 22 of 50 published cases (44%), where always saying “no selectivity” is right for 25. Of the 25 selective cases it got 6 and had 3 backwards, and it called 9 of the other 25 selective. Where all the functionals agreed it was right for 19 of 38. On 24 further cases it got 11, as does that same guess. This tests the slabs, the energies and that rule together, and says nothing of any one energy's accuracy. The simpler comparisons of rates that are given here weren't tested themselves, and neither they nor the methods' agreement should be read as a forecast of whether or where a film grows. Each surface is one small, ideal patch, which is taken to stay as it is. A rate is that of the most reactive site that was found, however scarce, so a face with few such sites can seem as reactive as one with many. Steps, grain boundaries, dirt, later reactions, the precursor's decomposition in the gas and the growth of nuclei are left out, so a ratio of first steps' rates isn't a film's selectivity."], "members": [{"member": "Cu(hfac)₂ [bis(hexafluoroacetylacetonato)copper]", "note": "By r²SCAN+rVV10, on Ru(0001) the precursor binds by 5.5 eV and stays, and is assumed to be taken up at every collision, which is an upper limit, as any barrier on its way in is left out. On Ru(0001) its bound state already has a bond far longer than in the gas, and so is partly reacted. On Si₃N₄ the precursor is taken up by reacting (N–H* + Cu(hfac)₂ → N–Cu(hfac)* + Hhfac), at about 10^-1 s⁻¹, or at about 10^4 s⁻¹ if the whole molecule, which fills most sites but leaves within a second, is used up at once. On Si₃N₄ that reaction may have an easier way than the one that is given, so the rate may be too low. Its calculated uptake is left undecided between the two by r²SCAN+rVV10, but at least tenfold faster on Ru(0001) by rev-vdW-DF2 and optB88-vdW. It's over 1 s⁻¹ on both by optB88-vdW. Its binding on Ru(0001) has these doubts. The bound molecule comes within 2.8 Å of its periodic image, so its energy includes that contact. The bound molecule has a bond far longer than in the gas (Cu–O, by 25%), so it's only loosely called whole. Its binding on Si₃N₄ has these doubts. The lowest pose, at -1.91 eV in r²SCAN+rVV10, has one of the molecule's own bonds open. It isn't taken as the bound molecule, as a reaction's path opens such a bond on its way. That can be easy, and a molecule that settles in that pose is held more firmly, and may face higher barriers, than is given. Its reaction on Si₃N₄ has these doubts. Its top has no imaginary vibration among the atoms that were moved, so it's very flat, or needs more of the face to move. Its saddle is very loose, or another motion's.", "optB88-vdW": 1.0}, {"member": "Ir(acac)₃ [tris(acetylacetonato)iridium]", "note": "By r²SCAN+rVV10, on Ru(0001) the precursor binds by 4.5 eV and stays, and is assumed to be taken up at every collision, which is an upper limit, as any barrier on its way in is left out. On Ru(0001) its bound state already has a bond far longer than in the gas, and so is partly reacted. On Si₃N₄ the precursor is taken up by reacting (N–H* + Ir(acac)₃ → N–Ir(acac)₂* + Hacac), at under 10^-10 s⁻¹. Its calculated uptake is at least tenfold faster on Ru(0001) by all 3 methods. Its binding on Ru(0001) has these doubts. The bound molecule comes within 2.8 Å of its periodic image, so its energy includes that contact. The bound molecule has a bond far longer than in the gas (Ir–O, by 108%), so it's only loosely called whole. Its binding, and the barriers that count from it, are those of a molecule that has already opened or partly come apart.", "r²SCAN+rVV10": 14.7, "rev-vdW-DF2": 15.9, "optB88-vdW": 12.5}, {"member": "MoO₂(acac)₂ [bis(acetylacetonato)dioxomolybdenum]", "note": "By r²SCAN+rVV10, on Ru(0001) the precursor binds by 3.9 eV and stays, and is assumed to be taken up at every collision, which is an upper limit, as any barrier on its way in is left out. On Ru(0001) its bound state already has a bond far longer than in the gas, and so is partly reacted. On Si₃N₄ the precursor is taken up by reacting (N–H* + MoO₂(acac)₂ → N–MoO₂(acac)* + Hacac), at about 10^2 s⁻¹. On Si₃N₄ that reaction may have an easier way than the one that is given, so the rate may be too low. Its calculated uptake is at least tenfold faster on Ru(0001) by r²SCAN+rVV10 and rev-vdW-DF2, but within tenfold on the two by optB88-vdW. It's over 1 s⁻¹ on both by all 3 methods. Its binding on Ru(0001) has these doubts. The bound molecule has a bond far longer than in the gas (Mo–O, by 21%), so it's only loosely called whole. Its binding on Si₃N₄ has these doubts. D3's coefficients for Mo switch near these structures, by a step of about 0.13 eV for each such atom, so HSE06-D3(BJ)'s values are less sure. Its reaction on Si₃N₄ has these doubts. Another proposed path, which might be lower, came to nothing in DFT.", "r²SCAN+rVV10": 2.2, "rev-vdW-DF2": 3.8, "optB88-vdW": 0.8}, {"member": "Rh(acac)₃ [tris(acetylacetonato)rhodium]", "note": "By r²SCAN+rVV10, on Ru(0001) the precursor binds by 4.5 eV and stays, and is assumed to be taken up at every collision, which is an upper limit, as any barrier on its way in is left out. On Ru(0001) its bound state already has a bond far longer than in the gas, and so is partly reacted. On Si₃N₄ the precursor is taken up by reacting (N–H* + Rh(acac)₃ → N–Rh(acac)₂* + Hacac), at about 10^-9 s⁻¹. On Si₃N₄ that reaction may have an easier way than the one that is given, so the rate may be too low. Its calculated uptake is at least tenfold faster on Ru(0001) by all 3 methods. Its binding on Ru(0001) has these doubts. The bound molecule comes within 2.8 Å of its periodic image, so its energy includes that contact. The bound molecule has a bond far longer than in the gas (Rh–O, by 109%), so it's only loosely called whole. Its binding, and the barriers that count from it, are those of a molecule that has already opened or partly come apart. Its reaction on Si₃N₄ has these doubts. A path with a saddle 0.23 eV lower was passed over, for its poorer product or its other stages.", "r²SCAN+rVV10": 13.4, "rev-vdW-DF2": 14.1, "optB88-vdW": 10.7}, {"member": "Ru(EtCp)₂ [bis(ethylcyclopentadienyl)ruthenium]", "note": "By r²SCAN+rVV10, on Ru(0001) the precursor binds by 3.2 eV and stays, and is assumed to be taken up at every collision, which is an upper limit, as any barrier on its way in is left out. On Ru(0001) its bound state already has a bond far longer than in the gas, and so is partly reacted. On Si₃N₄ the precursor is taken up by reacting (N–H* + Ru(EtCp)₂ → N–Ru(EtCp)* + EtCpH), at under 10^-10 s⁻¹. On Si₃N₄ part of that reaction's way has no calculated top, so the rate may be too high. On Si₃N₄ that reaction may have an easier way than the one that is given, so the rate may be too low. Its calculated uptake is at least tenfold faster on Ru(0001) by all 3 methods. Its binding on Ru(0001) has these doubts. The bound molecule comes within 2.3 Å of its periodic image, so its energy includes that contact. The bound molecule has a bond far longer than in the gas (Ru–C, by 114%), so it's only loosely called whole. Its binding, and the barriers that count from it, are those of a molecule that has already opened or partly come apart. Its binding on Si₃N₄ has these doubts. The bound molecule comes within 2.7 Å of its periodic image, so its energy includes that contact. Its reaction on Si₃N₄ has these doubts. A stretch of its way has no located saddle, and a higher one may lie there. A path with a saddle 0.18 eV lower was passed over, for its poorer product or its other stages.", "r²SCAN+rVV10": 20.6, "rev-vdW-DF2": 20.7, "optB88-vdW": 17.5}, {"member": "Ru(acac)₃ [tris(acetylacetonato)ruthenium]", "note": "By r²SCAN+rVV10, on Ru(0001) the precursor binds by 4.9 eV and stays, and is assumed to be taken up at every collision, which is an upper limit, as any barrier on its way in is left out. On Ru(0001) its bound state already has a bond far longer than in the gas, and so is partly reacted. On Si₃N₄ the precursor is taken up by reacting (N–H* + Ru(acac)₃ → N–Ru(acac)₂* + Hacac), at about 10^-9 s⁻¹. Its calculated uptake is at least tenfold faster on Ru(0001) by all 3 methods. Its binding on Ru(0001) has these doubts. The bound molecule comes within 2.9 Å of its periodic image, so its energy includes that contact. The bound molecule has a bond far longer than in the gas (Ru–O, by 118%), so it's only loosely called whole. Its binding, and the barriers that count from it, are those of a molecule that has already opened or partly come apart. Its binding on Si₃N₄ has these doubts. D3's coefficients for Ru switch near these structures, by a step of about 0.13 eV for each such atom, so HSE06-D3(BJ)'s values are less sure.", "r²SCAN+rVV10": 13.0, "rev-vdW-DF2": 14.4, "optB88-vdW": 10.0}, {"member": "Ru(dmpd)₂ [bis(2,4-dimethylpentadienyl)ruthenium]", "note": "By r²SCAN+rVV10, on Ru(0001) the precursor binds by 3.7 eV and stays, and is assumed to be taken up at every collision, which is an upper limit, as any barrier on its way in is left out. On Ru(0001) its bound state already has a bond far longer than in the gas, and so is partly reacted. On Si₃N₄ the precursor is taken up by reacting (N–H* + Ru(dmpd)₂ → N–Ru(dmpd)* + Hdmpd), at about 10^-5 s⁻¹. On Si₃N₄ part of that reaction's way has no calculated top, so the rate may be too high. Its calculated uptake is at least tenfold faster on Ru(0001) by all 3 methods. Its binding on Ru(0001) has these doubts. The bound molecule comes within 2.5 Å of its periodic image, so its energy includes that contact. The bound molecule has a bond far longer than in the gas (Ru–C, by 91%), so it's only loosely called whole. Its binding, and the barriers that count from it, are those of a molecule that has already opened or partly come apart. Its reaction on Si₃N₄ has these doubts. Its rate, and any one energy for its whole equation, let the by-product leave as the product takes its settled form, which has more bonds to the face. No barrier to that was searched for, so the rate is an upper limit.", "r²SCAN+rVV10": 8.9, "rev-vdW-DF2": 9.7, "optB88-vdW": 6.7}, {"member": "Ti(NMe₂)₄ [tetrakis(dimethylamido)titanium]", "note": "By r²SCAN+rVV10, on Ru(0001) the precursor binds by 3.7 eV and stays, and is assumed to be taken up at every collision, which is an upper limit, as any barrier on its way in is left out. On Si₃N₄ the precursor is taken up by reacting (N–H* + Ti(NMe₂)₄ → N–Ti(NMe₂)₃* + HNMe₂), at about 10^0 s⁻¹. Its calculated uptake is at least tenfold faster on Ru(0001) by all 3 methods. It's over 1 s⁻¹ on both by optB88-vdW. Its binding on Ru(0001) has these doubts. The bound molecule comes within 3.0 Å of its periodic image, so its energy includes that contact.", "r²SCAN+rVV10": 4.2, "rev-vdW-DF2": 5.5, "optB88-vdW": 2.4}]}, {"quantity": "the precursor's binding energy on the first clean surface less that on the second, in eV, which is negative where the first binds it more strongly", "methods_and_checks": ["Plane-wave PAW DFT, on periodic slabs. Learned potentials quenched any glass and proposed the poses and paths, and r²SCAN+rVV10 refined the lowest, so it gives the structures, bond lengths and charges. The other functionals' energies are single points on those structures, with hybrids only where the slab has a gap. A lower pose or path may exist, and only a few sorts of first reaction were searched. This method's transition states missed our check against measurements: r²SCAN+rVV10 put 18 of 19, mostly of small molecules on silicon and metals, lower against the gas than experiments do, and was off by 0.38 eV on average (76% of their mean size, or 3.7 decades in a rate at 250 °C), and rev-vdW-DF2 by 0.30 eV (59%). A second check judged r²SCAN+rVV10's mean errors by pass marks that we fixed beforehand. Its measurements are mostly of small molecules, and its desorptions mostly of weakly bound ones, near 200 K. The 55 free-energy barriers to desorption from metals were 22% off, mostly too high, which passes, but is no better than guessing one value for all (rev-vdW-DF2 was 30% off, mostly too low, and misses). Without Au and Ag r²SCAN+rVV10's error is 32%, which would miss. The 31 on bare oxides and graphite were 18% off, which passes (rev-vdW-DF2 was 29% off, and misses). The 20 prefactors of desorption were 1.5 decades off, mostly too high, which only just passes, but is no better than guessing one value for all. The 16 free-energy barriers to a first reaction on metals were 26% off, mostly too low, which misses (rev-vdW-DF2 was 26% off, mostly too low, and misses). The 14 free-energy barriers to a layer's decomposition on metals were 51% off, mostly too high, which misses, and is no better than guessing one value for all (rev-vdW-DF2 was 50% off, and misses). The worst was four times too high, in a perfect layer that left its fragments no free site, and 3 more layers gave no value. The 10 chances that a precursor reacts at a collision were 4.2 decades off, too high in 8, which misses, and is no better than guessing one value for all (rev-vdW-DF2 was 4.0 decades off, too high in 8, and misses). About half of those references are our estimates from the dose that saturates a face, whereas the calculation is for its best site. The 12 chances that H₂ or CH₄ reacts at a collision with a metal were 1.6 decades off, too high in 12, which passes (rev-vdW-DF2 was 1.0 decades off, too high in 10, and passes). The 43 full layers' densities were 27% off, which misses. On metals the outcome was right for 42 of 43 molecules that react on heating, and 18 of 27 that leave whole, which misses. Another 5 of its slowest cases hadn't ended. No rate was checked for a precursor of Mo, Ru or Hf, on a native oxide, or for any precursor on a layer. These are calculated steps on ideal slabs, and no forecast of whether or where a film grows, even where the methods agree. A rule that we built on such steps called 22 of 50 published cases of selective deposition rightly (44%), where always saying “no selectivity” gets 25."], "members": [{"member": "Cu(hfac)₂ [bis(hexafluoroacetylacetonato)copper]", "note": "Its binding on Ru(0001) has these doubts. The bound molecule comes within 2.8 Å of its periodic image, so its energy includes that contact. The bound molecule has a bond far longer than in the gas (Cu–O, by 25%), so it's only loosely called whole. Its binding on Si₃N₄ has these doubts. The lowest pose, at -1.91 eV in r²SCAN+rVV10, has one of the molecule's own bonds open. It isn't taken as the bound molecule, as a reaction's path opens such a bond on its way. That can be easy, and a molecule that settles in that pose is held more firmly, and may face higher barriers, than is given.", "r²SCAN+rVV10": -3.81, "rev-vdW-DF2": -3.3, "optB88-vdW": -2.76}, {"member": "Ir(acac)₃ [tris(acetylacetonato)iridium]", "note": "Its binding on Ru(0001) has these doubts. The bound molecule comes within 2.8 Å of its periodic image, so its energy includes that contact. The bound molecule has a bond far longer than in the gas (Ir–O, by 108%), so it's only loosely called whole. Its binding, and the barriers that count from it, are those of a molecule that has already opened or partly come apart.", "r²SCAN+rVV10": -3.41, "rev-vdW-DF2": -2.59, "optB88-vdW": -2.12}, {"member": "MoO₂(acac)₂ [bis(acetylacetonato)dioxomolybdenum]", "note": "Its binding on Ru(0001) has these doubts. The bound molecule has a bond far longer than in the gas (Mo–O, by 21%), so it's only loosely called whole. Its binding on Si₃N₄ has these doubts. D3's coefficients for Mo switch near these structures, by a step of about 0.13 eV for each such atom, so HSE06-D3(BJ)'s values are less sure.", "r²SCAN+rVV10": -2.73, "rev-vdW-DF2": -2.19, "optB88-vdW": -1.79}, {"member": "Rh(acac)₃ [tris(acetylacetonato)rhodium]", "note": "Its binding on Ru(0001) has these doubts. The bound molecule comes within 2.8 Å of its periodic image, so its energy includes that contact. The bound molecule has a bond far longer than in the gas (Rh–O, by 109%), so it's only loosely called whole. Its binding, and the barriers that count from it, are those of a molecule that has already opened or partly come apart.", "r²SCAN+rVV10": -3.42, "rev-vdW-DF2": -2.59, "optB88-vdW": -2.14}, {"member": "Ru(EtCp)₂ [bis(ethylcyclopentadienyl)ruthenium]", "note": "Its binding on Ru(0001) has these doubts. The bound molecule comes within 2.3 Å of its periodic image, so its energy includes that contact. The bound molecule has a bond far longer than in the gas (Ru–C, by 114%), so it's only loosely called whole. Its binding, and the barriers that count from it, are those of a molecule that has already opened or partly come apart. Its binding on Si₃N₄ has these doubts. The bound molecule comes within 2.7 Å of its periodic image, so its energy includes that contact.", "r²SCAN+rVV10": -2.24, "rev-vdW-DF2": -1.9, "optB88-vdW": -1.55}, {"member": "Ru(acac)₃ [tris(acetylacetonato)ruthenium]", "note": "Its binding on Ru(0001) has these doubts. The bound molecule comes within 2.9 Å of its periodic image, so its energy includes that contact. The bound molecule has a bond far longer than in the gas (Ru–O, by 118%), so it's only loosely called whole. Its binding, and the barriers that count from it, are those of a molecule that has already opened or partly come apart. Its binding on Si₃N₄ has these doubts. D3's coefficients for Ru switch near these structures, by a step of about 0.13 eV for each such atom, so HSE06-D3(BJ)'s values are less sure.", "r²SCAN+rVV10": -3.71, "rev-vdW-DF2": -3.03, "optB88-vdW": -2.56}, {"member": "Ru(dmpd)₂ [bis(2,4-dimethylpentadienyl)ruthenium]", "note": "Its binding on Ru(0001) has these doubts. The bound molecule comes within 2.5 Å of its periodic image, so its energy includes that contact. The bound molecule has a bond far longer than in the gas (Ru–C, by 91%), so it's only loosely called whole. Its binding, and the barriers that count from it, are those of a molecule that has already opened or partly come apart.", "r²SCAN+rVV10": -2.82, "rev-vdW-DF2": -2.27, "optB88-vdW": -1.67}, {"member": "Ti(NMe₂)₄ [tetrakis(dimethylamido)titanium]", "note": "Its binding on Ru(0001) has these doubts. The bound molecule comes within 3.0 Å of its periodic image, so its energy includes that contact.", "r²SCAN+rVV10": -2.82, "rev-vdW-DF2": -2.2, "optB88-vdW": -1.85}]}]}